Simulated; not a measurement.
{"formula": "CuGeO3", "space_group": "Pmma", "property": "altermagnetism and spin splitting", "method": {"name": "r²SCAN+U (U = 3 eV on Cu)", "program": "dft", "known_error": "Its classing of a given order agreed with a second analysis for all 137 antiferromagnets in our tests, so it is as sure as the calculated order and structure."}, "notes": ["The remaining notes are on the crystal's structure and ground state.", "In our tests on ten oxides and oxychlorides of divalent Cu, the gap in r²SCAN with a U missed measured ones by 0.4 eV on average, and was from 1.0 too narrow to 0.4 too wide.", "r²SCAN+U can choose the wrong magnetic order, or give one to a crystal that really has none."], "values": {"is_altermagnet": false, "largest_spin_moment_within_a_sphere_μB": 0.73, "best_other_order_less_best_altermagnet_meV_per_magnetic_atom": -14}, "structure": {"cell": {"a": 8.473, "b": 2.949, "c": 4.831}, "sites": [["Cu", "2a", 0, 0, 0], ["Ge", "2f", 0.25, 0.5, 0.4248], ["O", "2e", 0.25, 0, 0.6311], ["O", "4j", 0.0818, 0.5, 0.2168]], "relaxed_in": "r²SCAN+U (U = 3 eV on Cu)", "starting_structure": "a calculated one from the Open Quantum Materials Database"}, "ground_state": {"method": "r²SCAN+U", "program": "dft", "energy_above_hull_meV_per_atom": 19, "magnetic_order": "antiferromagnetic"}, "notes_on_the_results": {"notes": ["In the calculated order, spins are opposed in all of the Cu–Cu pairs at 2.95 Å and in all at 4.24 Å. The real crystal's pattern can be another.", "It isn't an altermagnet, since a translation takes one spin's atoms to the other's, which makes the two spins' bands the same at every k-point. Of the orders that were searched, the best altermagnet lies 14 meV per Cu higher. That compares the best order of each sort on the structure and k-points of the search's rougher runs, and so leaves out what each gains by relaxing.", "The remaining notes are on the crystal's structure and ground state.", "The crystal's relaxation began in space group P2_1/c with 20 atoms in the primitive cell, and ended within 0.03 Å of the higher symmetry of space group Pmma."]}}